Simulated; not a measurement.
{"formula": "AgHfF5", "space_group": "Immm", "property": "surface energy and band edges", "of": {"face": "(0 1 0)", "termination": "F, with AgHfF3 at 1.98 Å beneath it as cut"}, "method": {"name": "r²SCAN on a slab, with HSE06 for the band edges that are marked so", "program": "dft", "known_error": "In our tests on ten faces, ionisation energies were on average 0.4 eV off in HSE06 and 0.8 in r²SCAN, and up to 1.1 and 1.7 too low (MgO), and seven faces' affinities 0.3 and 0.4 eV off on average, and up to 0.9 and 1.2; the surface energy is untested."}, "notes": ["The band edges are the crystal's own, and leave out the face's states in the gap.", "The cut isn't flat, but goes round some atoms.", "The cut breaks 11.3 Ag–F (2.55 Å) bonds per nm², for the two new faces together.", "The slab is bare and stoichiometric. A learned potential (PET-OMat) chose its cut and starting positions, from which r²SCAN relaxed it, with its middle held. A reconstruction may have been missed.", "The values leave out spin–orbit coupling.", "The remaining notes are on the crystal's structure and ground state.", "r²SCAN puts Cu's and Ag's filled d levels too high, so such a compound's gap is typically 1 to 2 eV too narrow, and can close."], "values": {"surface_energy_J_per_m2": 0.23, "ionisation_energy_eV": 7.32, "electron_affinity_eV": 4.02, "ionisation_energy_hse06_eV": 8.47, "electron_affinity_hse06_eV": 3.63, "gap_at_face_eV": 2.96, "filled_surface_states_above_valence_top_eV": 0.12, "empty_surface_states_below_conduction_bottom_eV": 0.23, "tensile_surface_stress_averaged_over_directions_N_per_m": 0.4, "outer_atoms_move_out_from_slab_middle_A": {"F": -0.06}}, "structure": {"cell": {"a": 4.124, "b": 6.981, "c": 8.601}, "sites": [["Ag", "2a", 0, 0, 0], ["Hf", "2c", 0.5, 0.5, 0], ["F", "2d", 0.5, 0, 0.5], ["F", "4h", 0, 0.284, 0.5], ["F", "4i", 0, 0, 0.2711]], "relaxed_in": "r²SCAN", "starting_structure": "a calculated one from the Alexandria database", "slab": {"atoms": 42, "thickness_A": 20.9, "surface_cell": {"a": 4.12, "b": 8.6, "gamma": 90.0}}}, "ground_state": {"method": "r²SCAN", "program": "dft", "energy_above_hull_meV_per_atom": 86, "magnetic_order": "none"}, "run_times": {"this_property": ["The learned potential PET-OMat, first guess at the structure, which DFT may not use (7 atoms): 8 s on 4 vCPUs (AMD EPYC).", "The learned potential PET-OMat, screening and relaxations of candidate slabs, 3 runs (at most 128 atoms): from 75 s (1 face) to 9.9 min (13 faces) on 16 vCPUs (AMD EPYC), summing to 13 min.", "r²SCAN relaxation in a fixed cell, 5 runs (cell with vacuum): from 12 s (28 atoms, 8 k-points, 6 steps) to 50 s (42 atoms, 6 k-points, 14 steps) on 16 vCPUs (AMD EPYC), summing to 1.9 min.", "r²SCAN single point, 7 runs: from 6 s (7 atoms, 90 k-points) to 27 s (28 atoms, 15 k-points, cell with vacuum) on 4 vCPUs (AMD EPYC), summing to 2.0 min.", "r²SCAN single point, 3 runs (42 atoms, cell with vacuum): from 14 s (15 k-points) to 22 s (12 k-points) on 16 vCPUs (AMD EPYC), summing to 52 s.", "r²SCAN single point with band energies, 2 runs (42 atoms, 15 k-points, bands at 26 k-points, cell with vacuum): 41 to 45 s each on 16 vCPUs (AMD EPYC).", "r²SCAN single point with band energies, 2 runs (7 atoms, bands at 1 k-point): 5 s (45 k-points) and 6 s (75 k-points) on 4 vCPUs (AMD EPYC).", "HSE06 single point with band energies (7 atoms, 45 k-points, bands at 3 k-points): 8 s on 16 vCPUs (AMD EPYC).", "HSE06 single point, 2 runs (28 atoms, 6 k-points, cell with vacuum): 17 to 22 s each on 16 vCPUs (AMD EPYC).", "Together these used 5.0 vCPU-hours.", "These runs were for 3 cuts of its faces together."]}}